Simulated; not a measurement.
{"formula": "W2FeB2", "space_group": "P4/mbm", "property": "pair of antisites", "of": {"defect": "Fe and W on each other's sites", "charge": 0}, "method": {"name": "r²SCAN supercell, relaxed in a fixed cell", "program": "dft", "known_error": "It wasn't checked against measurement; in our tests larger cells changed it by up to 0.52 eV, and may change it by more where the two atoms aren't neighbours or leave their sites."}, "notes": ["Two nearby atoms of unlike elements, from among B, Fe and W, were exchanged in an antiferromagnetic supercell of 80 atoms that repeats every 10.3 Å, and all atoms were relaxed in the fixed cell.", "The values leave out spin–orbit coupling.", "The remaining notes are on the crystal's structure and ground state.", "r²SCAN can give a metal moments that are too large, or that the real one lacks, and can choose the wrong order."], "structure": {"cell": {"a": 5.785, "c": 3.143}, "sites": [["W", "4g", 0.1781, 0.6781, 0], ["Fe", "2b", 0, 0, 0.5], ["B", "4h", 0.3883, 0.8883, 0.5]], "relaxed_in": "r²SCAN", "starting_structure": "a calculated one from the Materials Project"}, "values": {"energy_to_exchange_two_nearby_atoms_eV": 1.46}, "ground_state": {"method": "r²SCAN", "program": "dft", "energy_above_hull_meV_per_atom": 0, "magnetic_order": "antiferromagnetic"}, "notes_on_the_results": {"notes": ["The cheapest pair that stays exchanged is Fe–W (2.65 Å), whose exchange takes 1.46 eV.", "The mean distance to the atoms that were nearest to each site goes from 2.34 to 2.36 Å with W on Fe's site (4 B) and from 2.33 to 2.30 Å with Fe on W's site (6 B).", "The exchanged atoms' moments: Fe +2.7 μB, against −2.4 on its own site. Each is counted in a sphere whose size follows the atom's shortest bond, so part of a change can come from that. It has a net moment of 5.43 μB.", "A learned potential (PET-OMat) gave DFT its first guesses, and found no other low minimum by pushing the atoms around this pair, leaving aside any in which it goes back. Also relaxed: B–W (4.42 Å) from a pushed guess, 4.68 eV higher. B–W (2.33 Å) doesn't count, since on relaxing one of the two atoms goes back to its own site. Further pairs were relaxed only with that potential, which puts B–Fe (2.34 Å) and B–W (3.88 Å) higher, though it can misrank them."]}, "run_times": {"this_property": ["The learned potential PET-OMat, relaxations of a supercell with an antisite pair, 2 runs (80 atoms): 44 s (3 defect positions) and 81 s (2 defect positions) on 16 vCPUs (AMD EPYC).", "r²SCAN relaxation in a fixed cell, 6 runs (80 atoms, 3×3×3 k-mesh, spin-polarised): from 2.5 min (4 steps) to 9.2 min (14 steps) on 16 vCPUs (AMD EPYC), summing to 26 min.", "r²SCAN single point, 10 runs (spin-polarised): from 30 s (20 atoms, 768 k-points) to 14 min (80 atoms, 192 k-points) on 16 vCPUs (AMD EPYC), summing to 39 min.", "r²SCAN single point (20 atoms, 108 k-points, spin-polarised): 20 s on 4 vCPUs (AMD EPYC).", "Together these used 18 vCPU-hours.", "Its runs, timed or not, include those on the perfect crystal."]}}